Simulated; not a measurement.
{"series": "Ions by the loss of OiPr from Hf(NMe2)ₙ(OiPr), in the gas", "what_changes": "the number of NMe2 ligands, n", "about": "These values are gathered from the members' own records, and the series may have further members that aren't given here. A pair of members is compared in the methods that have both. The methods disagree on it if two put it in opposite orders, each by more than any stated margin, and it's otherwise too close to tell if one is within that margin. Signs are counted likewise. A percentage is null where the mean size is within the margin. Agreement between methods doesn't show that they're right.", "quantities": [{"quantity": "the threshold at 0 K of dissociative attachment, with the electron on what is lost, in eV", "methods_and_checks": ["A threshold is the least energy that an electron has to bring for the parts at rest, with no barrier or resonance calculated, and a negative one means that the step gives out energy. Single points in PySCF, in a triple-zeta basis with diffuse functions (quadruple zeta for CCSD(T)), on ωB97X-D3(BJ) structures, with a shared spin–orbit shift and, unless the value is vertical, zero-point energy. A member may never have been made. Each ion has the lowest form that any start reached. Other isomers weren't searched for, and may lie lower. Thresholds of attachment aren't checked against measurements."], "members": [{"member": "e⁻ + Hf(OiPr) → Hf + OiPr⁻", "note": "One determinant may give only part of the spin–orbit lowering of the free Hf, so thresholds that produce it may be too high.", "ωB97M-V": 3.52, "PBE0-D3(BJ)": 3.56, "r²SCAN-D4": 3.55, "B2GP-PLYP-D3(BJ)": 3.65, "CCSD(T)": 3.61}, {"member": "e⁻ + Hf(NMe2)2(OiPr) → Hf(NMe2)2 + OiPr⁻", "ωB97M-V": 3.22, "PBE0-D3(BJ)": 3.38, "r²SCAN-D4": 3.57, "B2GP-PLYP-D3(BJ)": 3.34}, {"member": "e⁻ + Hf(NMe2)3(OiPr) → Hf(NMe2)3 + OiPr⁻", "ωB97M-V": 3.7, "PBE0-D3(BJ)": 3.54, "r²SCAN-D4": 3.47, "B2GP-PLYP-D3(BJ)": 3.71}], "agreement": {"margin": 0.05, "all methods": {"on_each_member's_sign": {"agree": 3, "disagree": 0}, "on_each_pair's_order": {"agree": 0, "disagree": 2, "too_close_to_tell": 1}}, "PBE0-D3(BJ) against ωB97M-V": {"on_each_member's_sign": {"agree": 3, "disagree": 0}, "on_each_pair's_order": {"agree": 2, "disagree": 0, "too_close_to_tell": 1}, "mean_difference": 0.0133, "mean_absolute_difference_as_percent_of_the_mean_size": 3.4, "mean_absolute_difference_in_changes_between_members_as_percent_of_their_mean_size": 66.7}, "r²SCAN-D4 against ωB97M-V": {"on_each_member's_sign": {"agree": 3, "disagree": 0}, "on_each_pair's_order": {"agree": 0, "disagree": 2, "too_close_to_tell": 1}, "mean_difference": 0.05, "mean_absolute_difference_as_percent_of_the_mean_size": 5.8, "mean_absolute_difference_in_changes_between_members_as_percent_of_their_mean_size": 120.8}, "B2GP-PLYP-D3(BJ) against ωB97M-V": {"on_each_member's_sign": {"agree": 3, "disagree": 0}, "on_each_pair's_order": {"agree": 3, "disagree": 0}, "mean_difference": 0.0867, "mean_absolute_difference_as_percent_of_the_mean_size": 2.5, "mean_absolute_difference_in_changes_between_members_as_percent_of_their_mean_size": 25.0}}}, {"quantity": "the threshold at 0 K of dissociative ionisation, in eV", "methods_and_checks": ["A threshold is the least energy that an electron has to bring for the parts at rest, with no barrier or resonance calculated, and a negative one means that the step gives out energy. Single points in PySCF, in a triple-zeta basis with diffuse functions (quadruple zeta for CCSD(T)), on ωB97X-D3(BJ) structures, with a shared spin–orbit shift and, unless the value is vertical, zero-point energy. A member may never have been made. Each ion has the lowest form that any start reached. Other isomers weren't searched for, and may lie lower. The check that follows covers only the members that are marked as within it. On 16 measured thresholds of dissociative ionisation (of halomethanes, three hydrides and three carbonyls), ωB97M-V is off by a mean of 0.25 eV (2.1%), which passes the limit of 3% that was set beforehand, as do its trends."], "members": [{"member": "e⁻ + Hf(OiPr) → Hf⁺ + OiPr + 2 e⁻", "note": "In ωB97M-V, Hf⁺ is a mixture of spins (⟨S²⟩ is 0.91, against 0.75 for a pure doublet), and no energy is corrected for that. One determinant may give only part of the spin–orbit lowering of the free Hf⁺, so thresholds that produce it may be too high.", "ωB97M-V": 11.71, "PBE0-D3(BJ)": 11.76, "r²SCAN-D4": 11.77, "B2GP-PLYP-D3(BJ)": 11.92, "CCSD(T)": 11.87}, {"member": "e⁻ + Hf(NMe2)2(OiPr) → Hf(NMe2)2⁺ + OiPr + 2 e⁻", "ωB97M-V": 10.82, "PBE0-D3(BJ)": 10.62, "r²SCAN-D4": 10.68, "B2GP-PLYP-D3(BJ)": 10.84}, {"member": "e⁻ + Hf(NMe2)3(OiPr) → Hf(NMe2)3⁺ + OiPr + 2 e⁻", "ωB97M-V": 10.65, "PBE0-D3(BJ)": 10.4, "r²SCAN-D4": 10.39, "B2GP-PLYP-D3(BJ)": 10.65}], "agreement": {"margin": 0.05, "all methods": {"on_each_member's_sign": {"agree": 3, "disagree": 0}, "on_each_pair's_order": {"agree": 3, "disagree": 0}}, "PBE0-D3(BJ) against ωB97M-V": {"on_each_member's_sign": {"agree": 3, "disagree": 0}, "on_each_pair's_order": {"agree": 3, "disagree": 0}, "mean_difference": -0.133, "mean_absolute_difference_as_percent_of_the_mean_size": 1.5, "mean_absolute_difference_in_changes_between_members_as_percent_of_their_mean_size": 28.3}, "r²SCAN-D4 against ωB97M-V": {"on_each_member's_sign": {"agree": 3, "disagree": 0}, "on_each_pair's_order": {"agree": 3, "disagree": 0}, "mean_difference": -0.113, "mean_absolute_difference_as_percent_of_the_mean_size": 1.4, "mean_absolute_difference_in_changes_between_members_as_percent_of_their_mean_size": 30.2}, "B2GP-PLYP-D3(BJ) against ωB97M-V": {"on_each_member's_sign": {"agree": 3, "disagree": 0}, "on_each_pair's_order": {"agree": 3, "disagree": 0}, "mean_difference": 0.0767, "mean_absolute_difference_as_percent_of_the_mean_size": 0.7, "mean_absolute_difference_in_changes_between_members_as_percent_of_their_mean_size": 19.8}}}, {"quantity": "the threshold at 0 K of dissociative attachment, with the electron on what remains, in eV", "methods_and_checks": ["A threshold is the least energy that an electron has to bring for the parts at rest, with no barrier or resonance calculated, and a negative one means that the step gives out energy. Single points in PySCF, in a triple-zeta basis with diffuse functions (quadruple zeta for CCSD(T)), on ωB97X-D3(BJ) structures, with a shared spin–orbit shift and, unless the value is vertical, zero-point energy. A member may never have been made. Each ion has the lowest form that any start reached. Other isomers weren't searched for, and may lie lower. Thresholds of attachment aren't checked against measurements."], "members": [{"member": "e⁻ + Hf(NMe2)2(OiPr) → Hf(NMe2)2⁻ + OiPr", "ωB97M-V": 5.03, "PBE0-D3(BJ)": 4.92, "r²SCAN-D4": 4.99, "B2GP-PLYP-D3(BJ)": 5.18}, {"member": "e⁻ + Hf(NMe2)3(OiPr) → Hf(NMe2)3⁻ + OiPr", "ωB97M-V": 5.31, "PBE0-D3(BJ)": 5.06, "r²SCAN-D4": 5.06, "B2GP-PLYP-D3(BJ)": 5.28}], "agreement": {"margin": 0.05, "all methods": {"on_each_member's_sign": {"agree": 2, "disagree": 0}, "on_each_pair's_order": {"agree": 1, "disagree": 0}}, "PBE0-D3(BJ) against ωB97M-V": {"on_each_member's_sign": {"agree": 2, "disagree": 0}, "on_each_pair's_order": {"agree": 1, "disagree": 0}, "mean_difference": -0.18, "mean_absolute_difference_as_percent_of_the_mean_size": 3.5, "mean_absolute_difference_in_changes_between_members_as_percent_of_their_mean_size": 50.0}, "r²SCAN-D4 against ωB97M-V": {"on_each_member's_sign": {"agree": 2, "disagree": 0}, "on_each_pair's_order": {"agree": 1, "disagree": 0}, "mean_difference": -0.145, "mean_absolute_difference_as_percent_of_the_mean_size": 2.8, "mean_absolute_difference_in_changes_between_members_as_percent_of_their_mean_size": 75.0}, "B2GP-PLYP-D3(BJ) against ωB97M-V": {"on_each_member's_sign": {"agree": 2, "disagree": 0}, "on_each_pair's_order": {"agree": 1, "disagree": 0}, "mean_difference": 0.06, "mean_absolute_difference_as_percent_of_the_mean_size": 1.7, "mean_absolute_difference_in_changes_between_members_as_percent_of_their_mean_size": 64.3}}}]}